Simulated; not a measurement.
{"formula": "Sc6IrSb2", "space_group": "P-62m", "property": "orbital make-up of the electronic states", "method": {"name": "r²SCAN, with Löwdin's projections of the states", "program": "our DFT code", "known_error": "In our tests on 61 crystals, our DFT code and VASP agreed within 0.05 eV on a centre and 1 point on a share nine times in ten, but another choice of orbitals often changes a share by 10 to 60% of itself, and typically moves a centre by 0.1 eV, or by 0.3 for an early metal's d and 0.7 for a metal's p."}, "notes": ["Our DFT code projects the states on free atoms' orbitals, made orthogonal by Löwdin's method, and our own script averages over energy, so counts and shares are approximate.", "A shell's centre is the mean energy of the middle 80% of its filled states, over all its element's atoms, and its marks are the means around their 10% and 90% points. Its count includes its share of the bonds, so a formally empty shell has one too.", "Energies are from the Fermi level, and states are counted down to −12 eV, or −17 for Sc 3d, Sb 5s and Sb 5p. A shell may have gaps between its marks, so its centre is a mean and needn't be a level. Weight in a distant band can pull a mark far out, and the centre too.", "Densities of states are of both spins, and are converged to about 5%, except beside narrow peaks and in dips. Those at the Fermi level are averaged over about 0.1 eV, so beside a steep edge they take in its tail.", "The rest of the states lies in shells that aren't named, such as most elements' outer s, or in no orbital, as between the atoms. Most metals' empty p shells aren't projected on, so their neighbours' counts and shares take in part of that weight.", "The d shell of Sc is wide enough to take in part of the neighbours' states, so its weight in the filled states and at the Fermi level can be too high.", "These states are calculated without spin–orbit coupling, which would split Ir 5d and Sb 5p."], "caution": "The crystal's structure or ground state is in some doubt; see the notes after the results.", "values": {"filled_shells": {"Sc 3d": {"electrons_per_atom": 1.9, "centre_eV": -1.84, "lower_mark_eV": -4.4, "upper_mark_eV": -0.2}, "Ir 5d": {"electrons_per_atom": 8.1, "centre_eV": -3.07, "lower_mark_eV": -3.7, "upper_mark_eV": -2.5}, "Sb 5s": {"electrons_per_atom": 1.6, "centre_eV": -10.11, "lower_mark_eV": -10.6, "upper_mark_eV": -8.1}, "Sb 5p": {"electrons_per_atom": 4.1, "centre_eV": -3.37, "lower_mark_eV": -4.8, "upper_mark_eV": -1.6}}, "states_at_the_fermi_level_per_eV_per_atom": 0.57, "mean_states_per_eV_per_atom_in_ranges_from_the_fermi_level": {"−1.5 to 0 eV": 0.67, "−0.3 to 0 eV": 0.67, "0 to 0.3 eV": 0.88, "0 to 1.5 eV": 1.0}, "shares_at_the_fermi_level_percent": {"Sc 3d": 80, "Ir 5d": 5, "Sb 5p": 2, "the rest": 13}, "states_at_the_fermi_level_per_eV_per_atom_of_its_element": {"Sc 3d": 0.68, "Ir 5d": 0.24, "Sb 5s": 0.008, "Sb 5p": 0.058}}, "structure": {"cell": {"a": 7.682, "c": 3.946}, "sites": [["Sc", "3f", 0.3928, 0, 0], ["Sc", "3g", 0.7611, 0, 0.5], ["Ir", "1a", 0, 0, 0], ["Sb", "2d", "1/3", "2/3", 0.5]], "relaxed_in": "r²SCAN", "starting_structure": "a calculated one, made by putting other elements into a structure from the Materials Project or the Crystallography Open Database and relaxing it with the learned potential PET-OMat"}, "ground_state": {"method": "r²SCAN", "program": "our DFT code", "energy_above_hull_meV_per_atom": 5, "magnetic_order": "ferromagnetic", "kind_of_order_is_decided_in_this_method": false}, "notes_on_the_results": {"notes": ["Within 1.5 eV of the Fermi level the density of states, per eV and atom and averaged over about 0.1 eV, is highest (1.32) at +0.30 eV. Within 1.5 eV of the Fermi level it is lowest (0.44) at the lower end of that range.", "The remaining notes are on the crystal's structure and ground state.", "The magnetic order is undecided, since the lowest states are too close to rank with confidence. DFT often gives a metal weak moments that the real one lacks, so this one's may not be real."]}, "run_times": {"this_property": ["Our DFT code, r²SCAN single point with density of states (9 atoms, 324 k-points, 1,700-point k-mesh for the density of states, spin-polarised): 70 s on 16 vCPUs (AMD EPYC)."]}}